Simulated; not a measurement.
{"series": "The residual resistivity of Ta (bcc) with W on sites of Ta", "what_changes": "their number", "about": "These values are gathered from the members' own records, and the series may have further members that aren't given here. A pair of members is compared in the methods that have both. The methods disagree on it if two put it in opposite orders, each by more than any stated margin, and it's otherwise too close to tell if one is within that margin. Signs are counted likewise. A percentage is null where the mean size is within the margin. Agreement between methods doesn't show that they're right.", "quantities": [{"quantity": "the residual resistivity, in µΩ·cm", "methods_and_checks": ["The Kubo–Greenwood formula on plane-wave DFT in VASP, with our own extrapolation from an added scattering rate η to none, in three random supercells of about 200 sites, with their atoms at rest after relaxations by a learned potential and then PBEsol. The cells' scatter leaves a value unsure by several per cent or more, in all the methods alike, so close members' order is unsure. We didn't calculate whether a crystal would hold so much disorder. We compared about 680 of our results with about 3 defects for each 100 sites, in PBEsol, with the dilute limit by another method and program, which they needn't match exactly. In hosts with ample carriers, about 530 defects with no spin gave a median of 0.99 times that limit, with four fifths between 0.78 and 1.22 times, and all between 0.3 and 2.5. Another 70 weak scatterers, whose limit is under 5 µΩ·cm, gave 0.8 to 2.3 times, and 34 that were run with spin 0.2 to 1.9. In semimetals and other hosts with few carriers, 46 gave 0.1 to 3.3 times. That leaves out the cases that we call unresolved and ten whose guests lay in another place, and no larger amount was compared. The functionals share these errors, so their spread is no bound on them. This method narrowly passed its lab check on crystals. r²SCAN (or PBEsol, for three with moments) was off by a factor of 1.32 on average, where our limit for passing is 1.35, against the measured residual resistivities of 21 crystals with 2 to 26% of vacancies or solutes. It gave 0.6 to 1.3 times the measured value, but 3.5 times for one nitride whose perfect crystal is unstable. It put in the right order all ten pairs that differ only in amount, and whose measured values differ by over 20%. None had interstitials or exchanged atoms, and none was of NiAl, TiN, Ru, Mo, Rh or Ir."], "members": [{"member": "6.0 for each 100 of all its sites", "r²SCAN": 3.0, "PBEsol": 3.1, "LDA": 3.2}, {"member": "12.0 for each 100 of all its sites", "r²SCAN": 4.7, "PBEsol": 4.8, "LDA": 5.2}, {"member": "25.0 for each 100 of all its sites", "r²SCAN": 7.9, "PBEsol": 7.1, "LDA": 7.1}], "agreement": {"margin": 2.0, "all methods": {"on_each_member's_sign": {"agree": 3, "disagree": 0}, "on_each_pair's_order": {"agree": 1, "disagree": 0, "too_close_to_tell": 2}}, "PBEsol against r²SCAN": {"on_each_member's_sign": {"agree": 3, "disagree": 0}, "on_each_pair's_order": {"agree": 2, "disagree": 0, "too_close_to_tell": 1}, "mean_difference": -0.2, "mean_absolute_difference_as_percent_of_the_mean_size": 6.4, "mean_absolute_difference_in_changes_between_members_as_percent_of_their_mean_size": 18.4}, "LDA against r²SCAN": {"on_each_member's_sign": {"agree": 3, "disagree": 0}, "on_each_pair's_order": {"agree": 1, "disagree": 0, "too_close_to_tell": 2}, "mean_difference": -0.0333, "mean_absolute_difference_as_percent_of_the_mean_size": 9.6, "mean_absolute_difference_in_changes_between_members_as_percent_of_their_mean_size": 26.5}}}]}